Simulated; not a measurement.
{"formula": "C10H24N2O4", "space_group": "C2/m", "property": "refractive index and optical absorption", "method": {"name": "r²SCAN+rVV10 by independent particles, moved to HSE06's gap, without excitons, local fields, phonons or spin–orbit coupling", "program": "dft", "known_error": "In our tests on three crystals of molecules or rare-gas atoms the refractive index was 6 to 9% too high, partly because their relaxed cells are denser than the measured ones."}, "notes": ["The onsets rest on HSE06's gap, which is too narrow in such crystals, and leave out excitons, which lower a real edge and so take back much of that error, or reverse it. In our two tests, that gap lay 0.3 and 0.4 eV above the measured edge of absorption.", "Coordinates of k are in the reciprocal axes of the conventional cell.", "The remaining notes are on the crystal's structure and ground state.", "In a crystal of molecules, the gap in r²SCAN+rVV10 was typically 35 to 45% narrower than by G₀W₀ in our tests."], "values": {"refractive_index_at_long_wavelengths": 1.52, "electronic_permittivity": 2.31, "refractive_index_at_589_nm": 1.53, "refractive_index_at_589_nm_by_polarisation": {"at 35° from c": 1.48, "along b": 1.53, "at 11° from a": 1.58}, "birefringence_at_long_wavelengths": 0.091, "birefringence_at_589_nm": 0.097, "abbe_number": 65, "onset_of_direct_absorption_at_1_per_μm_eV": 6.55, "onset_above_band_gap_eV": 1.19, "onset_of_direct_absorption_at_10_per_μm_eV": 6.82, "direct_absorption_at_589_nm_per_μm": 0, "efficiency_of_an_ideal_solar_cell_0.5_μm_thick_by_direct_absorption_percent": 0.0}, "structure": {"cell": {"a": 11.184, "b": 7.644, "c": 8.585, "beta": 113.65}, "sites": [["C", "4g", 0, 0.1023, 0], ["C", "4i", 0.2612, 0, 0.725], ["C", "4i", 0.388, 0, 0.6984], ["C", "8j", 0.181, 0.1639, 0.6511], ["H", "4i", 0.2141, 0, 0.9388], ["H", "4i", 0.3665, 0, 0.5627], ["H", "8j", 0.0538, 0.3839, 0.2444], ["H", "8j", 0.0929, 0.1653, 0.6763], ["H", "8j", 0.153, 0.167, 0.5139], ["H", "8j", 0.1495, 0.3873, 0.0329], ["H", "8j", 0.2373, 0.2817, 0.707], ["O", "8j", 0.0902, 0.1758, 0.9729], ["N", "4i", 0.2972, 0, 0.9136]], "relaxed_in": "r²SCAN+rVV10", "starting_structure": "a measured one from the Crystallography Open Database"}, "ground_state": {"method": "r²SCAN+rVV10", "program": "dft", "energy_above_hull_meV_per_atom": 57, "magnetic_order": "none"}, "notes_on_the_results": {"notes": ["Every transition is moved up by 1.30 eV, which makes the least direct gap 5.44 eV, as in HSE06. The band gap in HSE06 is 5.36 eV, and without phonons nothing is absorbed between the two.", "The transition across r²SCAN+rVV10's least direct gap, at a point near k = (0, 0.25, 0), is forbidden or nearly so: its Kane energy 2|p|²/m is under 0.01 eV. The first transition at that point whose mean Kane energy is 1 eV or more lies 1.40 eV higher.", "Direct absorption that is under 1 per μm, but can still matter in a thick piece, begins at the least direct gap of 5.44 eV.", "Some polarisation reaches 1 per μm at 6.50 eV, and at 7.04 eV all of them do, a spread of 0.54 eV. The first polarisation lies along b and the last at 43° from a, 90° apart. In between, the strongest absorption falls back to 1.7 per μm, at 6.74 eV.", "Up to 12 eV, the mean ε₂, smoothed by 0.1 eV, has peaks of 2.3 at 6.9 eV and 1.9 at 10.3 eV.", "The remaining notes are on the crystal's structure and ground state.", "Its volume ends 8% smaller and its cell's c ends 8% shorter than in the measured structure from which it began. The calculation leaves out thermal and zero-point expansion."]}, "run_times": {"this_property": ["HSE06 single point with band energies (40 atoms, 18 k-points, bands at 7 k-points): 17 s on 16 vCPUs (AMD EPYC).", "r²SCAN+rVV10 single point with independent-particle optics (40 atoms, 48 k-points, 137 bands, k·p interpolation between the k-points): 23 s on 16 vCPUs (AMD EPYC).", "r²SCAN+rVV10 single point with independent-particle optics (40 atoms, 48 k-points, 1 k-point for the optics, 58 empty bands): 16 s on 16 vCPUs (AMD EPYC).", "Together these used 15 vCPU-minutes."]}}